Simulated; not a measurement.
{"formula": "Cs3Pu2Cl7", "space_group": "I4/mmm", "property": "relaxed structure and formation energy", "method": {"name": "r²SCAN+rVV10", "program": "dft", "known_error": "On compounds of Pa to Cm in our tests, with or without rVV10, it missed over 50 measured formation enthalpies by 0.07 to 0.08 eV per atom and 147 volumes by 2.2% on average."}, "notes": ["A learned potential took the relaxation's first steps, and DFT finished it. No distortion of lower symmetry was looked for, except any that an order of spins or orbitals brings, so the crystal may be unstable against one.", "The values with spin–orbit coupling rest on a further run, with no atom moved and the spins started along c. All the others leave it out. With Pa to Cm we haven't tested the coupling's effect on the formation energy against measurement, and it can differ much between functionals and between programs.", "The hull is built from a list of measured and predicted phases of these elements, in the same method. Most of those were relaxed by a learned potential and then loosely by DFT, which in a few left the potential's cell as it was.", "In our tests the cohesive energies of Th to Cm missed by up to 1 eV per atom.", "The density takes Pu's mass number as 244.", "A label such as Cs1 counts that element's sites, in the structure's order.", "The formation energy is relative to bcc Cs, distorted δ-Pu (not its usual form, antiferromagnetic in r²SCAN+rVV10, unlike the real metal) and Cl₂ molecules.", "Our list of phases has no other structure of this formula, so none was compared.", "A partly filled 5f shell has several states in r²SCAN, and a calculation can end in one that is up to 0.1 eV per atom above the lowest, with another gap and another ranking of the magnetic orders. In our tests, r²SCAN's volumes for metals with moments on plutonium ran from 6% too small to 10% too large. In our tests, r²SCAN put plutonium's dihalides, Pu₂Cl₅ and Pu₂Br₅ 50 to 150 meV per atom below mixtures of the metal and the trihalide. That is doubtful, since a study of the phase diagram of Pu and PuCl₃ found no lower chloride (Los Alamos report LADC-5728).", "The moments on plutonium are the spins alone, without the orbital moment, which opposes the spin and is usually as large or larger. The real moments on plutonium, and their order, may be quite different, and in many such metals they vanish. With five 5f electrons plutonium's real moment is about 1 μB at most, and with six it is zero, so a larger spin here doesn't mean a larger real moment.", "Plutonium has no stable isotope, so this crystal is radioactive.", "Without a U, r²SCAN+rVV10 can turn an insulating oxide or halide with moments into a metal.", "r²SCAN+rVV10 can give a metal moments that are too large, or that the real one lacks, and can choose the wrong order."], "caution": "Some of these results are doubtful; see the notes after them.", "values": {"formation_energy_eV_per_atom": -2.295, "energy_above_hull_meV_per_atom": 45, "cohesive_energy_eV_per_atom": 3.87, "band_gap_eV": 0.0, "states_at_fermi_level_per_eV_per_atom": 0.13, "unenhanced_sommerfeld_coefficient_mJ_per_K2_per_mol_of_atoms": 0.3, "density_g_per_cm3": 4.37, "volume_Å3_per_atom": 35.94, "magnetic_order": "ferromagnetic", "kind_of_order_is_decided_in_this_method": false, "net_moment_μB_per_formula_unit": 12.0, "formation_energy_with_spin_orbit_eV_per_atom": -2.232, "band_gap_with_spin_orbit_eV": 0.0, "states_at_fermi_level_with_spin_orbit_per_eV_per_atom": 1.12, "dimensions_of_bonding": 3, "is_polar": false, "nearest_neighbours_Å": {"Pu–Cl": 2.78, "Cs–Cl": 3.38}, "neighbours": {"Cs1": "12 Cl (8 at 3.84 and 4 at 3.93 Å) [CsCl₁₂ cuboctahedron]", "Cs2": "9 Cl (1 at 3.38, 4 at 3.65 and 4 at 3.97 Å)", "Pu": "6 Cl (5 at 2.78 and 1 at 2.81 Å) [PuCl₆ octahedron, angles 87 to 93°]", "Cl1": "2 Pu at 2.81 Å (180° apart) and 4 Cs at 3.93 Å", "Cl2": "1 Pu at 2.78 Å and 5 Cs (1 at 3.38 and 4 at 3.97 Å)", "Cl3": "2 Pu at 2.78 Å (173° apart) and 4 Cs (2 at 3.65 and 2 at 3.84 Å)"}, "lowest_mixture_of_other_formulas": [{"formula": "CsCl", "space_group": "Pm-3m", "share_of_atoms": 0.5, "formation_energy_eV_per_atom": -2.341, "structure_is_from": "the Materials Project"}, {"formula": "Pu2Cl5", "space_group": "C2/c", "share_of_atoms": 0.467, "formation_energy_eV_per_atom": -2.505, "structure_is_from": "OQMD"}, {"formula": "Pu", "share_of_atoms": 0.033}], "energy_above_that_mixture_meV_per_atom": 45}, "structure": {"cell": {"a": 5.552, "c": 27.981}, "sites": [["Cs", "2a", 0, 0, 0], ["Cs", "4e", 0, 0, 0.1792], ["Pu", "4e", 0, 0, 0.3995], ["Cl", "2b", 0, 0, 0.5], ["Cl", "4e", 0, 0, 0.3001], ["Cl", "8g", 0, 0.5, 0.0946]], "relaxed_in": "r²SCAN+rVV10", "before_relaxation": {"source": "a calculated one from the Alexandria database", "space_group": "I4/mmm", "cell": {"a": 5.595, "c": 28.641}, "sites": [["Cs", "2a", 0, 0, 0], ["Cs", "4e", 0, 0, 0.1823], ["Pu", "4e", 0, 0, 0.401], ["Cl", "2b", 0, 0, 0.5], ["Cl", "4e", 0, 0, 0.303], ["Cl", "8g", 0, 0.5, 0.0956]]}}, "notes_on_the_results": {"notes": ["The states at the Fermi level are averaged over about 0.1 eV. Its bands overlap so little that this average may be what gives it most of them, so they and the Sommerfeld coefficient are only rough.", "Through its 6 Cl, Pu shares corners with 5 Pu (Pu–Cl–Pu 173 to 180°). That count leaves out Cs.", "The magnetic order is undecided, since the lowest states are too close to rank with confidence.", "It has no gap, as the valence and conduction bands overlap, by at least 0.03 eV. DFT can miss strong correlation in the 5f bands of plutonium, so the real states at the Fermi level may be quite different.", "With spin–orbit coupling it has no gap, as the valence and conduction bands, of both spins together, overlap by at least 0.13 eV. Without it there is none, as they overlap by at least 0.03 eV. The two overlaps come from different k-points, so a change in them needn't all be the coupling's. Spin–orbit coupling's change in the states at the Fermi level is so large that it may come from a sharp peak in the density of states, and is then unreliable."]}, "run_times": {"relaxation_and_ground_state": ["The learned potential PET-OMat, first guess at the structure, which DFT may not use (12 atoms): 9 s on 4 vCPUs (AMD EPYC).", "r²SCAN+rVV10 single point, 4 runs (12 atoms, spin-polarised): from 84 s (72 k-points, light settings) to 2.2 min (25 k-points) on 4 vCPUs (Intel Xeon), summing to 7.1 min.", "r²SCAN+rVV10 single point, 7 runs (spin-polarised, light settings): from 28 s (24 atoms, 32 k-points) to 3.8 min (24 atoms, 36 k-points) on 16 vCPUs (Intel Xeon), summing to 9.3 min.", "r²SCAN+rVV10 single point, 2 runs (48 atoms, spin-polarised): 14 min (64 k-points, light settings) and 71 min (60 k-points) on 32 vCPUs (Intel Xeon).", "r²SCAN+rVV10 relaxation, 4 runs (spin-polarised): from 81 s (12 atoms, 243 k-points, 2 steps) to 3.5 min (12 atoms, 576 k-points, 2 steps) on 16 vCPUs (Intel Xeon), summing to 9.8 min.", "r²SCAN+rVV10 relaxation, 2 runs (48 atoms, spin-polarised): 2.9 h (144 k-points, 14 steps) and 4.6 h (40 k-points, 12 steps) on 32 vCPUs (Intel Xeon).", "r²SCAN+rVV10 relaxation, with its SCF unconverged (48 atoms, 40 k-points, spin-polarised): 39 min on 16 vCPUs (Intel Xeon).", "r²SCAN+rVV10 relaxation, out of memory (48 atoms, 60 k-points, spin-polarised): 7 s on 32 vCPUs (Intel Xeon).", "r²SCAN+rVV10 single point with band energies, 4 runs (12 atoms, 576 k-points, spin-polarised): from 58 s (bands at 4 k-points) to 2.2 min (bands at 15 k-points) on 16 vCPUs, summing to 5.7 min.", "r²SCAN+rVV10 single point with density of states (12 atoms, 64 k-points, 512-point k-mesh for the density of states, spin-polarised): 69 s on 16 vCPUs (Intel Xeon).", "r²SCAN+rVV10+SOC single point with density of states (12 atoms, 64 k-points, 512-point k-mesh for the density of states): 7.8 min on 16 vCPUs (Intel Xeon).", "r²SCAN+rVV10+SOC single point with band energies (12 atoms, 64 k-points, bands at 13 k-points): 4.7 min on 16 vCPUs (Intel Xeon).", "Together these used 305 vCPU-hours."]}}